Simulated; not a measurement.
{"formula": "Gd2W3O12", "space_group": "Pbcn", "property": "electric field gradients and quadrupole couplings", "method": {"name": "r²SCAN", "program": "dft", "known_error": "In our tests on 74 crystals, none a known magnet or with a U, 83 quadrupole couplings lay typically 10% from the measured ones, but small ones can be far off, and in four salts with nearly degenerate d orbitals Fe's Mössbauer splittings were mostly 1.6 to 3 times too large."}, "notes": ["The gradients are for atoms at rest. Vzz is the tensor's principal value of largest size. A coupling is the size of eQVzz/h, for the isotope's tabulated quadrupole moment Q (Stone, IAEA, INDC(NDS)-0833, 2021). A site's number counts its element's sites in the structure's order.", "Spin–orbit coupling is left out, which can move the gradients at and beside Gd and W. In our tests it moved some heavy elements' by next to nothing, and Bi's in Bi₂Se₃ by over half.", "The gradient at Gd is less sure than the known error says: in our tests on three metals, Gd's was 0.4 to 1.6 times the measured one.", "We haven't compared a gradient at W1 and W2 with measurement, so the known error doesn't cover it.", "The gradients are those of the magnetic state, whose order, uneven filling of the orbitals or slight distortion can give a site a gradient or an asymmetry that the structure's symmetry forbids. Where it makes a site's atoms differ, the largest is given. An NQR line leaves out the hyperfine field of that order, which would split it.", "The remaining notes are on the crystal's structure and ground state.", "In a wide-gap oxide of Ti, V, Nb, Ta, Mo or W, the gap in r²SCAN is typically 0 to 15% below the measured edge of absorption, by our tests.", "r²SCAN can choose the wrong magnetic order, or give one to a crystal that really has none."], "caution": "The crystal's structure or ground state is in some doubt; see the notes after the results.", "structure": {"cell": {"a": 14.229, "b": 10.164, "c": 10.267}, "sites": [["Gd", "8d", 0.1178, 0.2492, 0.0312], ["W", "4c", 0, 0.9749, 0.25], ["W", "8d", 0.1425, 0.3905, 0.3851], ["O", "8d", 0.0343, 0.3191, 0.4329], ["O", "8d", 0.0611, 0.1256, 0.8631], ["O", "8d", 0.0818, 0.0762, 0.1665], ["O", "8d", 0.1384, 0.4371, 0.9127], ["O", "8d", 0.1607, 0.3601, 0.2167], ["O", "8d", 0.2353, 0.32, 0.4775]], "relaxed_in": "r²SCAN", "starting_structure": "a calculated one from the Materials Project"}, "values": {"sites": {"Gd": {"Vzz_1e21_V_per_m2": 4.34, "asymmetry": 0.27, "isotope": "155Gd", "quadrupole_coupling_size_MHz": 133, "highest_NQR_line_MHz": 67.5}, "W1": {"Vzz_1e21_V_per_m2": 1.77, "asymmetry": 0.2}, "W2": {"Vzz_1e21_V_per_m2": 2.1, "asymmetry": 0.4}, "O1": {"Vzz_1e21_V_per_m2": 2.01, "asymmetry": 0.03, "Vzz_axis": "towards a neighbouring W", "isotope": "17O", "quadrupole_coupling_size_MHz": 1.24, "highest_NQR_line_MHz": 0.373}, "O2": {"Vzz_1e21_V_per_m2": 2.1, "asymmetry": 0.06, "Vzz_axis": "towards a neighbouring W", "isotope": "17O", "quadrupole_coupling_size_MHz": 1.3, "highest_NQR_line_MHz": 0.389}, "O3": {"Vzz_1e21_V_per_m2": 1.94, "asymmetry": 0.04, "Vzz_axis": "towards a neighbouring W", "isotope": "17O", "quadrupole_coupling_size_MHz": 1.2, "highest_NQR_line_MHz": 0.36}, "O4": {"Vzz_1e21_V_per_m2": 2.01, "asymmetry": 0.07, "Vzz_axis": "towards a neighbouring W", "isotope": "17O", "quadrupole_coupling_size_MHz": 1.24, "highest_NQR_line_MHz": 0.373}, "O5": {"Vzz_1e21_V_per_m2": 1.9, "asymmetry": 0.12, "Vzz_axis": "towards a neighbouring W", "isotope": "17O", "quadrupole_coupling_size_MHz": 1.18, "highest_NQR_line_MHz": 0.352}, "O6": {"Vzz_1e21_V_per_m2": 2.04, "asymmetry": 0.04, "Vzz_axis": "towards a neighbouring W", "isotope": "17O", "quadrupole_coupling_size_MHz": 1.27, "highest_NQR_line_MHz": 0.38}}}, "ground_state": {"method": "r²SCAN", "program": "dft", "energy_above_hull_meV_per_atom": 32, "magnetic_order": "antiferromagnetic", "kind_of_order_is_decided_in_this_method": false}, "notes_on_the_results": {"notes": ["By Löwdin's projections, O2's p orbital along the axis of Vzz holds 1.56 electrons, and the two across it 1.67 each on average; O4's p orbital along the axis of Vzz holds 1.56 electrons, and the two across it 1.66 each on average; O6's p orbital along the axis of Vzz holds 1.56 electrons, and the two across it 1.67 each on average. These counts move charge from anions to cations, so they compare only between sites with like neighbours, and to about 0.03 electron. In our tests an imbalance of under 0.2 electron followed the gradient poorly.", "The remaining notes are on the crystal's structure and ground state.", "The crystal's relaxation began in space group P2_1/c with 68 atoms in the primitive cell, and ended within 0.03 Å of the higher symmetry of space group Pbcn.", "The crystal lies 32 meV per atom above another structure of this formula, one from the Materials Project in space group C2/c.", "The magnetic order is undecided, since the lowest states are too close to rank with confidence."]}, "run_times": {"this_property": ["r²SCAN single point with electric field gradients (68 atoms, 36 k-points, spin-polarised): 8.7 min on 16 vCPUs (AMD EPYC).", "r²SCAN single point (68 atoms, 36 k-points, spin-polarised): 13 min on 16 vCPUs (AMD EPYC).", "Together these used 5.9 vCPU-hours."]}}